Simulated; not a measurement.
{"formula": "La3Y", "space_group": "C2/m", "property": "magnetic ground state among collinear orders", "method": {"name": "r²SCAN", "program": "dft", "known_error": "On metals with no moment on V to Ni or in an f shell in our tests, it told rightly whether a magnet has a net moment or is an antiferromagnet in 4 of 7, gave moments to 7 of 18 that have no magnetic order, and made weak magnets' moments several times too large. Its competing phases and elements may have used any of our builds. Put on one zero, their energies agreed within 0.13 meV per atom in nine of ten, but about one magnetic run in fifty ended in another state."}, "notes": ["The moments are spins alone, and a site's is that within a sphere whose radius is about 0.4 of its atom's shortest bond.", "A label such as La2 counts that element's sites, in the structure's order."], "caution": "Some of these results are doubtful; see the notes after them.", "values": {"magnetic_order": "antiferromagnetic", "kind_of_order_is_decided_in_this_method": true, "net_moment_μB_per_formula_unit": 0.0, "site_moments_μB": {"La2": [0.04, -0.04], "Y": [0.39, -0.39]}, "list_of_orders": [{"order": "the ground state's order (spins opposed in none of the Y–Y pairs at 3.74 Å and all at 6.43 Å)", "energy_meV_per_magnetic_atom": -10.4}, {"order": "spins opposed in all of the Y–Y pairs at 3.74 Å and none at 6.43 Å (0.2 μB on Y)", "energy_meV_per_magnetic_atom": -7.2}, {"order": "spins opposed in half of the La1–Y pairs at 3.72 Å, all of the Y–Y pairs at 3.74 Å, all at 6.43 Å and half of the La1–La1 pairs at 6.45 Å (0.1 μB on La and 0.2 μB on Y)", "energy_meV_per_magnetic_atom": -2.3}, {"order": "parallel spins on Y with La1 opposed (0.1 μB on La and 0.2 μB on Y)", "energy_meV_per_magnetic_atom": 0}]}, "structure": {"cell": {"a": 12.401, "b": 3.724, "c": 6.404, "beta": 99.93}, "sites": [["La", "2a", 0, 0, 0], ["La", "4i", 0.2494, 0, 0.7471], ["Y", "2d", 0, 0.5, 0.5]], "relaxed_in": "r²SCAN", "starting_structure": "a calculated one from the Alexandria database"}, "ground_state": {"method": "r²SCAN", "program": "dft", "energy_above_hull_meV_per_atom": 19}, "notes_on_the_results": {"notes": ["By their coarse meshes of k-points, the list's energies can be several meV off.", "Another structure of this formula, one built by analogy with a form of Nd₃Y, in space group P-6m2, lies 13 meV per atom below the crystal.", "Spins are parallel out to 3.72 Å, and opposed in all of the Y–Y pairs at 6.40 Å and in all at 6.47 Å. DFT often gives a metal weak moments that the real one lacks, so this one's may not be real.", "This is the lowest state found from seven collinear starts. The list's distances and energies, per Y, are from rougher runs with fewer k-points, on the structure relaxed from parallel spins. With the two compared states relaxed and with the full k-points, this state lies 17.9 meV per Y below the state with weak moments. The list leaves out further states, from −0.9 up."]}}